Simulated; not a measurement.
{"fragment": "cyclo[CCH(O)CH2CH2CCHCH2CH2]", "formula": "C8H10O", "face": "Rh(111)", "about": "Part of a network of reactions for the thermal atomic layer deposition of Rh on itself. The slab was cut from the crystal at rev-vdW-DF2's lattice (a = 3.811 Å), and is 6.6 Å thick, with its lowest 50% of atoms held. In rev-vdW-DF2's tests of this slab with Cl, CO and an adatom, a finer k-mesh than the energies' moved an energy of adsorption by up to 0.01 eV (0.6%), a wider cell (where the site was the same) by 0.04 eV (2.1%), and more held layers by 0.06 eV (3.0%), where the percentages are of those energies' mean size. The clean slab has no moment in rev-vdW-DF2, but r²SCAN+rVV10 has a magnetic state that is 3 meV an atom lower, which isn't used.", "method": "Plane-wave PAW DFT. rev-vdW-DF2 made the structures and vibrations, from starts that learned potentials proposed, and r²SCAN+rVV10, optB88-vdW and RPBE are single points on those structures. optB88-vdW is close kin to rev-vdW-DF2, so their agreement shows little, and RPBE has no dispersion, so it binds large fragments too weakly. A star marks what is adsorbed. Each fragment is alone in its cell on a clean face, where a film that grows is crowded and rough. Energies are electronic, with no zero-point energy unless they say so. The slab is Rh64, with its lowest 32 atoms held, in a cell of 1.01 nm² by 25 Å, with a dipole correction. Its k-mesh is 2×2 shifted for structures and 3×3 shifted for energies, which are extrapolated from a Gaussian smearing of 0.2 eV. Each energy had a search for lower electronic states. rev-vdW-DF2's also tested for a magnet, and the other methods have spin only where it found one. Free molecules and solids were relaxed in rev-vdW-DF2 too, in cells and meshes of their own, and each method has one cutoff for them and the slab. Atoms count as bonded within 1.22 times the sum of their covalent radii plus 0.1 Å, and hollows of different stacking aren't told apart. Wavenumbers are with the slab held still, so by the reduced mass the stretch of a bond to one of its atoms is too low, by up to about half where that atom is much the lighter.", "search": "The learned potential PET-MAD relaxed 112 starts, which were made by docking it at random sites. It then tried 96 changes to the lowest. Another learned potential relaxed 144 more starts. DFT relaxed 2 of the proposed structures.", "known_errors": ["Against 9 binding energies of H, O and small molecules on Ru, Rh and Ir, derived from measurements, the mean absolute error was 0.33 eV (29% of the mean size) in rev-vdW-DF2, 0.49 (43%) in r²SCAN+rVV10, 0.33 (29%) in optB88-vdW and 0.29 (25%) in RPBE. In rev-vdW-DF2, all of them were too strong. RPBE's error is mostly that of NH₃ and two alkanes, which it binds too weakly or not at all. In rev-vdW-DF2, 7 differences between them of over 0.2 eV (0.61 on average) were 25% off, and 100% had the right sign. So rev-vdW-DF2 missed our pass mark (0.2 eV and 25%, with differences under 50% off and 85% right in sign). Trends between faces are barely tested. No measured case had a halogen, a precursor or a large ligand, or was on Mo or a compound.", "A random 75 early fragments were searched again, about three times as hard and from another seed. In rev-vdW-DF2 that found a state over 0.1 eV lower (3% of a mean formation energy) in 6 of them, by at most 0.8 eV. The larger ones among them had had about 50 to 65 starts on PET-MAD, where later ones have 112."], "first_starts_that_became_something_else_on_PET-MAD": {"cyclo[C(O)CCH2CH2CHCCH2CH2]* + H*": 16, "[O][CH]1[CH2][CH2][C]2[CH][CH2][CH2][C]21*": 12, "cyclo[C(O)CH2CH2CHCCH2CH2CH]*": 8, "cyclo[CCCH2CH2CCH(O)CH2CH2]* + H*": 6, "others": 20}, "formation_energy_eV": {"reaction": "H2O(g) + 8 CH4(g) → cyclo[CCH(O)CH2CH2CCHCH2CH2]* + 12 H2(g)", "rev-vdW-DF2": 7.11, "r²SCAN+rVV10": 7.79, "optB88-vdW": 7.16, "RPBE": 10.69, "range": "3.58 eV, 44% of their mean size (0.68 eV without RPBE)", "signs": "agree"}, "in_rev-vdW-DF2": {"bonded": "O to 1 Rh; C to 2 Rh (×2); H to 1 Rh; C to 1 Rh", "bonds_to_the_slab_Å": {"O1–Rh(s)": [1.96], "C4–Rh(s)": [2.07, 2.07], "H7–Rh(s)": [1.92], "C11–Rh(s)": [2.12], "C13–Rh(s)": [2.04, 2.07]}, "own_bonds_Å": {"O1–C2": 1.41, "C2–C4": 1.52, "C4–C5": 1.52, "C5–H7": 1.15, "C5–C8": 1.55, "C8–C11": 1.53, "C11–C13": 1.48, "C13–C14": 1.52, "C2–C17": 1.55, "C14–C17": 1.54}, "bader_charge_e": -0.68, "bader_charges_e": {"O1": -0.93, "C2": 0.53, "C4": -0.2, "C5": -0.01, "C8": 0.04, "C11": -0.08, "C13": -0.19, "C14": 0.04, "C17": 0.04}, "work_function_eV": {"clean": 5.43, "with_it": 4.37}, "d_band_centre_of_the_bonded_atoms_when_clean_eV": -1.77, "largest_move_of_a_slab_atom_Å": 0.15, "wavenumbers_cm-1": "107 115 161 193 221 265 280 316 357 369 397 446 454 513 552 619 639 685 778 792 801 825 852 893 916 943 978 979 1015 1032 1056 1103 1115 1128 1144 1180 1190 1212 1240 1247 1262 1297 1307 1387 1404 1436 1475 2388 2717 2792 2882 2896 2905 2906 2953 2956 2998", "poses_and_their_eV_above_it_on_the_structures_mesh": [["O to 1 Rh; C to 2 Rh (×2); H to 1 Rh; C to 1 Rh", 0.0], ["O to 2 Rh; C to 2 Rh (×2); C to 1 Rh", 0.41]], "structure_Å": "O1 0.00 0.00 2.01; C2 1.03 -0.71 2.65; H3 1.53 -0.01 3.35; C4 2.10 -1.26 1.73; C5 3.23 -1.98 2.46; H6 3.55 -1.36 3.32; H7 4.21 -1.98 1.87; C8 2.99 -3.44 2.93; H9 2.60 -3.43 3.96; H10 3.96 -3.96 2.97; C11 2.02 -4.25 2.07; H12 1.88 -5.26 2.51; C13 0.75 -3.61 1.69; C14 -0.20 -3.00 2.70; H15 -0.53 -3.79 3.40; H16 -1.13 -2.65 2.20; C17 0.38 -1.82 3.51; H18 -0.45 -1.35 4.07; H19 1.10 -2.18 4.26; Rh(s) -0.04 0.02 0.05; Rh(s) 2.67 -0.05 0.14; Rh(s) 1.31 -2.34 0.15; Rh(s) 4.06 -2.35 -0.01; Rh(s) 2.69 -4.69 0.11; Rh(s) -0.03 -4.64 0.11"}, "run_times": ["a search for a fragment's poses with the learned potential PET-MAD (83 atoms): 757 s on 16 vCPUs (Intel Xeon).", "relaxations with a learned potential, and not DFT (83 atoms): 21 s on one shared H100.", "rev-vdW-DF2 relaxation of a slab, 3 runs (64 to 83 atoms): 27 to 199 s each on 16 vCPUs (AMD EPYC, Intel Xeon).", "rev-vdW-DF2 single point on a slab, with a search for lower electronic states, 3 runs (64 to 83 atoms): 18 to 329 s each on 16 vCPUs (AMD EPYC).", "r²SCAN+rVV10 single point on a slab, with a search for lower electronic states, 2 runs (64 to 83 atoms): 101 to 288 s each on 16 vCPUs (AMD EPYC, Intel Xeon).", "optB88-vdW single point on a slab, with a search for lower electronic states, 2 runs (64 to 83 atoms): 40 to 119 s each on 16 vCPUs (AMD EPYC).", "RPBE single point on a slab, with a search for lower electronic states, 2 runs (64 to 83 atoms): 29 to 64 s each on 16 vCPUs (AMD EPYC, Intel Xeon).", "rev-vdW-DF2 force constants of an adsorbate by finite differences in the DFT code, 4 runs (83 atoms): 430 to 1,142 s each on 16 vCPUs (AMD EPYC, Intel Xeon)."]}